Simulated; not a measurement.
{"formula": "Y6SnSi2Te3", "space_group": "C2/m", "property": "orbital make-up of the electronic states", "method": {"name": "r²SCAN+rVV10, with Löwdin's projections of the states", "program": "our DFT code", "known_error": "In our tests on 61 crystals, our DFT code and VASP agreed within 0.05 eV on a centre and 1 point on a share nine times in ten, but another choice of orbitals often changes a share by 10 to 60% of itself, and typically moves a centre by 0.1 eV, or by 0.3 for an early metal's d and 0.7 for a metal's p."}, "notes": ["Our DFT code projects the states on free atoms' orbitals, made orthogonal by Löwdin's method, and our own script averages over energy, so counts and shares are approximate.", "A shell's centre is the mean energy of the middle 80% of its filled states, over all its element's atoms, and its marks are the means around their 10% and 90% points. Its count includes its share of the bonds, so a formally empty shell has one too.", "Energies are from the Fermi level, and states are counted down to −17 eV. A shell may have gaps between its marks, so its centre is a mean and needn't be a level. Weight in a distant band can pull a mark far out, and the centre too.", "Densities of states are of both spins, and are converged to about 5%, except beside narrow peaks and in dips. Those at the Fermi level are averaged over about 0.1 eV, so beside a steep edge they take in its tail.", "The rest of the states lies in shells that aren't named, such as most elements' outer s, or in no orbital, as between the atoms. Most metals' empty p shells aren't projected on, so their neighbours' counts and shares take in part of that weight.", "The d shell of Y is wide enough to take in part of the neighbours' states, so its weight in the filled states and at the Fermi level can be too high.", "These states are calculated without spin–orbit coupling, which would split Sn 5p and Te 5p."], "structure": {"cell": {"a": 18.833, "b": 4.255, "c": 8.687, "beta": 104.2}, "sites": [["Y", "4i", 0.166, 0, 0.1073], ["Y", "4i", 0.1746, 0, 0.5664], ["Y", "4i", 0.4907, 0, 0.7515], ["Sn", "2a", 0, 0, 0], ["Si", "4i", 0.3323, 0, 0.6642], ["Te", "2c", 0, 0, 0.5], ["Te", "4i", 0.3353, 0, 0.1674]], "relaxed_in": "r²SCAN+rVV10", "starting_structure": "a calculated one from the Alexandria database"}, "values": {"filled_shells": {"Y 4d": {"electrons_per_atom": 2.0, "centre_eV": -2.37, "lower_mark_eV": null, "upper_mark_eV": -0.6}, "Sn 5s": {"electrons_per_atom": 1.4, "centre_eV": -6.98, "lower_mark_eV": -7.5, "upper_mark_eV": -5.6}, "Sn 5p": {"electrons_per_atom": 3.2, "centre_eV": -1.29, "lower_mark_eV": -3.1, "upper_mark_eV": -0.5}, "Si 3p": {"electrons_per_atom": 3.3, "centre_eV": -1.39, "lower_mark_eV": -2.7, "upper_mark_eV": -0.7}, "Te 5s": {"electrons_per_atom": 1.7, "centre_eV": -11.82, "lower_mark_eV": -12.2, "upper_mark_eV": -11.3}, "Te 5p": {"electrons_per_atom": 4.6, "centre_eV": -3.47, "lower_mark_eV": -4.5, "upper_mark_eV": -2.1}}, "states_at_the_fermi_level_per_eV_per_atom": 0.14, "mean_states_per_eV_per_atom_in_ranges_from_the_fermi_level": {"−1.5 to 0 eV": 0.68, "−0.3 to 0 eV": 0.19, "0 to 0.3 eV": 0.14, "0 to 1.5 eV": 0.29}, "shares_at_the_fermi_level_percent": {"Y 4d": 61, "Sn 5p": 14, "Si 3p": 12, "Te 5p": 9, "the rest": 3}, "states_at_the_fermi_level_per_eV_per_atom_of_its_element": {"Y 4d": 0.17, "Sn 5s": 0.0, "Sn 5p": 0.24, "Si 3p": 0.11, "Te 5s": 0.001, "Te 5p": 0.054}}, "ground_state": {"method": "r²SCAN+rVV10", "program": "our DFT code", "energy_above_hull_meV_per_atom": 25, "magnetic_order": "none"}, "notes_on_the_results": {"notes": ["Part of Y 4d lies far down, among the s bands, which pull its lower mark down to −7.1 eV, so that isn't given as a value.", "Within 1.5 eV of the Fermi level the density of states, per eV and atom and averaged over about 0.1 eV, is highest (1.11) at −1.15 eV. It stays above half of that from −1.98 to −0.53 eV, which reaches beyond those 1.5 eV. Within 1.5 eV of the Fermi level it is lowest (0.13) at +0.05 eV."]}, "run_times": {"this_property": ["Our DFT code, r²SCAN+rVV10 single point with density of states (12 atoms, 405 k-points, 2,048-point k-mesh for the density of states): 89 s on 16 vCPUs (AMD EPYC)."]}}